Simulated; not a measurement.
{"formula": "KHgInF6", "space_group": "P-31c", "property": "relaxed structure and formation energy", "method": {"name": "r²SCAN", "program": "dft", "known_error": "On oxides and halides in our tests, it missed measured formation enthalpies by 0.07 eV per atom and volumes by 1% on average. Its competing phases and elements may have used any of our builds. Put on one zero, their energies agreed within 0.13 meV per atom in nine of ten, but about one magnetic run in fifty ended in another state."}, "notes": ["A learned potential took the relaxation's first steps, and DFT finished it. No distortion of lower symmetry was looked for, except any that an order of spins or orbitals brings, so the crystal may be unstable against one.", "The values with spin–orbit coupling rest on a further run, with no atom moved. All the others leave it out.", "The hull is built from a list of measured and predicted phases of these elements, in the same method. Most of those were relaxed by a learned potential and then loosely by DFT, which in a few left the potential's cell as it was.", "Our list of phases has no other structure of this formula, so none was compared.", "The gap of a halide in r²SCAN is typically 25 to 35% too narrow, by our tests.", "With spin–orbit coupling a gap in r²SCAN is usually too narrow, so it needn't be nearer the real one than the gap without."], "structure": {"cell": {"a": 5.932, "c": 10.663}, "sites": [["K", "2b", 0, 0, 0], ["Hg", "2c", "1/3", "2/3", 0.25], ["In", "2d", "2/3", "1/3", 0.25], ["F", "12i", 0.0287, 0.3817, 0.6437]], "relaxed_in": "r²SCAN", "before_relaxation": {"source": "a calculated one from the Alexandria database", "space_group": "P-31c", "cell": {"a": 6.04, "c": 10.705}, "sites": [["K", "2b", 0, 0, 0], ["Hg", "2c", "1/3", "2/3", 0.25], ["In", "2d", "2/3", "1/3", 0.25], ["F", "12i", 0.029, 0.3829, 0.6427]]}}, "values": {"formation_energy_eV_per_atom": -2.46, "energy_above_hull_meV_per_atom": 38, "cohesive_energy_eV_per_atom": 3.46, "band_gap_eV": 3.58, "gap_is_direct": true, "least_direct_gap_eV": 3.58, "density_g_per_cm3": 4.79, "volume_Å3_per_atom": 18.05, "magnetic_order": "none", "formation_energy_with_spin_orbit_eV_per_atom": -2.452, "band_gap_with_spin_orbit_eV": 3.42, "least_direct_gap_with_spin_orbit_eV": 3.42, "dimensions_of_bonding": 3, "is_polar": false, "nearest_neighbours_Å": {"In–F": 2.09, "Hg–F": 2.32, "K–F": 2.67}, "neighbours": {"K": "6 F at 2.67 Å [KF₆ octahedron]", "Hg": "6 F at 2.32 Å [HgF₆ octahedron, angles 73 to 98°]", "In": "6 F at 2.09 Å [InF₆ octahedron, angles 83 to 93°]", "F": "1 In at 2.09 Å, 1 Hg at 2.32 Å (In–F–Hg 102°) and 1 K at 2.67 Å"}, "shortest_distances_of_other_pairs_Å": {"Hg–In": 3.42}, "lowest_mixture_of_other_formulas": [{"formula": "KInF4", "space_group": "P3_121", "share_of_atoms": 0.667, "formation_energy_eV_per_atom": -2.94, "structure_is_by_analogy": true}, {"formula": "HgF2", "space_group": "Fm-3m", "share_of_atoms": 0.333, "formation_energy_eV_per_atom": -1.614, "structure_is_from": "the Materials Project"}], "energy_above_that_mixture_meV_per_atom": 38}, "notes_on_the_results": {"notes": ["Through its 6 F, Hg shares edges with 3 In. Through its 6 F, In shares edges with 3 Hg. That count leaves out K.", "The formation energy is relative to bcc K, solid Hg, tetragonal In and F₂ molecules.", "No moments survive from a start with parallel spins.", "The band gap is direct, at Γ."]}, "run_times": {"relaxation_and_ground_state": ["The learned potential PET-MAD, first guess at the structure, which DFT may not use (18 atoms): 13 s on 4 vCPUs (AMD EPYC).", "r²SCAN single point, 3 runs (18 atoms): from 11 s (32 k-points) to 20 s (150 k-points) on 4 vCPUs (Intel Xeon), summing to 45 s.", "r²SCAN relaxation (18 atoms, 48 k-points, 6 steps): 11 s on 16 vCPUs (Intel Xeon).", "r²SCAN single point with band energies (18 atoms, 48 k-points, bands at 39 k-points): 11 s on 16 vCPUs (Intel Xeon).", "r²SCAN single point with band energies (18 atoms, 48 k-points, bands at 15 k-points): 16 s on 4 vCPUs (Intel Xeon).", "r²SCAN+SOC single point with band energies, 2 runs (18 atoms, 32 k-points): 12 s (bands at 8 k-points) and 19 s (with a search for the band edges over many further k-points) on 16 vCPUs (Intel Xeon).", "Together these used 19 vCPU-minutes."]}}